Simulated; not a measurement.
{"formula": "K3GdSi2O7", "space_group": "P6_3/mcm", "property": "band gap", "method": {"name": "HSE06, without phonons or spin–orbit coupling", "program": "dft", "known_error": "In our tests on crystals other than halides to which it gave 4 to 6 eV, HSE06 missed 14 measured band gaps by 0.4 eV on average, nearly always too narrow, and 28 edges of absorption by as much, either way."}, "notes": ["HSE06 with spin–orbit coupling isn't set up here for magnets.", "The remaining notes are on the crystal's structure and ground state.", "r²SCAN can choose the wrong magnetic order, or give one to a crystal that really has none."], "caution": "The crystal's structure or ground state is in some doubt; see the notes after the results.", "values": {"band_gap_eV": 5.23, "gap_type": "direct", "valence_top_at": "Γ", "conduction_bottom_at": "Γ", "least_direct_gap_eV": 5.23, "band_gap_with_spin_orbit_eV": null}, "structure": {"cell": {"a": 9.94, "c": 14.452}, "sites": [["K", "2b", 0, 0, 0], ["K", "4c", "1/3", "2/3", 0.25], ["K", "12k", 0.3314, 0, 0.0896], ["Gd", "2a", 0, 0, 0.25], ["Gd", "4d", "1/3", "2/3", 0], ["Si", "12k", 0.3411, 0, 0.6433], ["O", "6g", 0.595, 0, 0.25], ["O", "12k", 0.178, 0, 0.6463], ["O", "24l", 0.1543, 0.4761, 0.593]], "relaxed_in": "r²SCAN", "starting_structure": "a measured one from the Crystallography Open Database"}, "ground_state": {"method": "r²SCAN", "program": "dft", "energy_above_hull_meV_per_atom": 0, "band_gap_eV": 4.17, "magnetic_order": "ferromagnetic", "kind_of_order_is_decided_in_this_method": false}, "notes_on_the_results": {"notes": ["Both edges belong to the majority spin.", "The remaining notes are on the crystal's structure and ground state.", "The magnetic order is undecided, since the lowest states are too close to rank with confidence."]}, "run_times": {"this_property": ["HSE06 single point with band energies (78 atoms, 2×2×2 k-mesh, bands at 2 k-points, spin-polarised): 1.9 min on 32 vCPUs (AMD EPYC)."]}}